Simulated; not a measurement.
{"formula": "PtSnS4", "space_group": "C2/m", "property": "lattice thermal conductivity", "of": {"temperature_K": 300}, "method": {"name": "the phonons' Boltzmann equation with three-phonon, four-phonon and isotope scattering, and wave-like tunnelling between branches, on forces from r²SCAN+rVV10", "program": "The DFT code, phono3py 4.13 and FourPhonon 1.3, with our own scripts for the force constants", "known_error": "In our test of r²SCAN+rVV10 near 300 K on 14 crystals of layers or chains, and none of molecules, it was typically a factor of 1.4 from the measured value, and mostly too high."}, "notes": ["The conductivity is a mean over directions, for the perfect lattice as it is at 0 K, whether or not that survives to this temperature.", "The force constants were fitted to the forces in 244 randomly displaced supercells, with Born charges found by perturbation theory with r²SCAN.", "Across weak bonds the value is the least sure: in three layered crystals, other random supercells moved it by 11 to 24%, and the ratio of the best direction to the worst by up to 37%.", "The strongest bonds set the cubic forces' share, which says little of a loosely held atom.", "The carriers' medians are weighted by the heat that each mode carries, and that of the free path needn't be the product of the other two. These medians follow whichever modes still carry the heat, so more scattering can raise them.", "The carriers' speed along a direction is only its part that way, and the figures that name no direction are of the mean.", "Branches are counted from the lowest at each wavevector.", "The phonons' mesh has 2,090 wavevectors, and a listed mode's share of the heat is that of all its equivalent wavevectors together. The modes nearest Γ also stand for the longer waves that the mesh misses, so their shares, and those of the lowest frequencies, depend on the mesh.", "The grains' walls are taken to scatter every phonon. The values by axis within one grain include tunnelling.", "The crystal is taken as perfectly ordered, and any mixing of its elements on one kind of site, as in a solid solution, would usually lower the conductivity, and greatly if their masses differ widely.", "An element's sites are numbered in the order in which the structure lists them.", "Wavevectors q are in the reciprocal axes of the conventional cell.", "The values leave out spin–orbit coupling.", "The remaining notes are on the crystal's structure and ground state.", "The gap in r²SCAN+rVV10 is typically 20 to 30% too narrow, by our tests."], "structure": {"cell": {"a": 11.412, "b": 3.605, "c": 6.221, "beta": 100.86}, "sites": [["Pt", "2a", 0, 0, 0], ["Sn", "2d", 0, 0.5, 0.5], ["S", "4i", 0.1247, 0, 0.3552], ["S", "4i", 0.3841, 0, 0.1063]], "relaxed_in": "r²SCAN+rVV10", "starting_structure": "a calculated one from the Alexandria database"}, "values": {"conductivity_W_per_m_K": 28, "conductivity_by_axis_W_per_m_K": {"a": 3.7, "b": 45, "c": 36}, "principal_conductivities_W_per_m_K": [2.5, 36, 45], "isotopically_pure_conductivity_W_per_m_K": 29, "conductivity_in_100_nm_grains_W_per_m_K": 12, "conductivity_by_axis_within_one_100_nm_grain_W_per_m_K": {"a": 1.5, "b": 20, "c": 16}, "frequency_below_which_heat_is_carried_in_100_nm_grains_cm-1": {"50%": 86, "90%": 141}, "percent_of_heat_by_the_lowest_three_branches_in_100_nm_grains": 65, "lattice_thermal_diffusivity_mm2_per_s": 16, "isochoric_heat_capacity_MJ_per_m3_K": 1.76, "heat_carriers": {"median_free_path_nm": 130, "median_speed_km_per_s": 3.1, "median_lifetime_ps": 34, "percent_of_heat_capacity_that_carries_half_the_heat": 2.3}, "heat_carriers_along_the_best_direction": {"median_speed_km_per_s": 2.9, "median_lifetime_ps": 34, "percent_of_heat_capacity_that_carries_half_the_heat": 1.5}, "heat_carriers_along_the_worst_direction": {"median_speed_km_per_s": 1.4, "median_lifetime_ps": 100, "percent_of_heat_capacity_that_carries_half_the_heat": 0.16}, "frequency_below_which_heat_is_carried_cm-1": {"50%": 66, "90%": 123}, "percent_of_heat_by_frequency_cm-1": {"0 to 40": 28, "40 to 60": 19, "60 to 80": 15, "80 to 100": 14, "100 to 120": 13, "120 to 140": 6, "140 to 160": 3, "over 160": 2}, "percent_of_heat_by_branch": {"1": 11, "2": 24, "3": 41, "4": 14, "5": 7, "6": 1, "7 to 18": 2}, "modes_that_carry_the_most_heat": [{"branch": 3, "at": "q = (0, 1/19, 0)", "equivalent_wavevectors": 2, "frequency_cm-1": 26, "speed_km_per_s": 5.3, "lifetime_ps": 340, "percent_of_heat": 2.0}, {"branch": 3, "at": "q = (1/5, 1/19, 0)", "equivalent_wavevectors": 4, "frequency_cm-1": 28, "speed_km_per_s": 4.9, "lifetime_ps": 200, "percent_of_heat": 2.0}, {"branch": 3, "at": "q = (0, 0, 1/11)", "equivalent_wavevectors": 2, "frequency_cm-1": 26, "speed_km_per_s": 5.3, "lifetime_ps": 320, "percent_of_heat": 1.9}, {"branch": 3, "at": "q = (1/5, 0, −1/11)", "equivalent_wavevectors": 2, "frequency_cm-1": 27, "speed_km_per_s": 5.0, "lifetime_ps": 240, "percent_of_heat": 1.4}, {"branch": 3, "at": "q = (0, 1/19, 1/11)", "equivalent_wavevectors": 4, "frequency_cm-1": 36, "speed_km_per_s": 5.2, "lifetime_ps": 110, "percent_of_heat": 1.1}, {"branch": 2, "at": "q = (0, 1/19, 1/11)", "equivalent_wavevectors": 4, "frequency_cm-1": 23, "speed_km_per_s": 3.3, "lifetime_ps": 280, "percent_of_heat": 1.1}, {"branch": 3, "at": "q = (1/5, 1/19, −1/11)", "equivalent_wavevectors": 4, "frequency_cm-1": 37, "speed_km_per_s": 5.0, "lifetime_ps": 100, "percent_of_heat": 1.0}, {"branch": 2, "at": "q = (1/5, 1/19, −1/11)", "equivalent_wavevectors": 4, "frequency_cm-1": 24, "speed_km_per_s": 3.2, "lifetime_ps": 220, "percent_of_heat": 0.9}], "heat_capacity_weighted_anharmonic_linewidth_percent_of_frequency": 0.65, "cubic_forces_at_classical_thermal_displacements_percent_of_harmonic": 14, "four_phonon_percent_of_heat_carrying_phonons_scattering": 5, "tunnelling_percent_of_conductivity": 0}, "ground_state": {"method": "r²SCAN+rVV10", "program": "dft", "energy_above_hull_meV_per_atom": 3, "magnetic_order": "none"}, "notes_on_the_results": {"notes": ["The direction of the lowest principal value lies along the normal to b and c.", "The conductivity would be 6% higher without four-phonon scattering, and 11% lower in the relaxation-time approximation.", "Our own correction for the longest sound waves, which phono3py's mesh samples poorly, gives 7% of the conductivity.", "By the fitted force constants, the lowest optical mode at Γ is 105 cm⁻¹, moving the atoms mostly along a, with 52% of its kinetic energy on Sn, 32% on Pt and 16% on S; and the lowest mode of the waves that double the cell, at the zone-boundary point q = (1, 0, 0), is 27 cm⁻¹, moving the atoms mostly along c, with 45% of its kinetic energy on Pt, 27% on S (15% on S2 and 13% on S1) and 27% on Sn. Under 40 cm⁻¹ the fit can be off by tens of cm⁻¹, and can hide a weak instability. A mode can be low because its atoms are heavy, so these shares needn't show which atom is held most loosely.", "A separate calculation of its harmonic spectrum, by frozen waves, found no imaginary mode at its own wavevectors."]}, "run_times": {"this_property": ["Drawing of randomly displaced supercells: 1 s on 4 vCPUs (AMD EPYC).", "r²SCAN+rVV10 single point, 114 runs: from 10 s (18 atoms, 18 k-points) to 25 s (30 atoms, 9 k-points) on 4 vCPUs (AMD EPYC), summing to 30 min.", "r²SCAN+rVV10 single point, 134 runs: from 6 s (24 atoms, 18 k-points) to 15 s (30 atoms, 32 k-points) on 16 vCPUs (AMD EPYC), summing to 19 min.", "r²SCAN DFPT permittivity and Born charges with their ground state (6 atoms, 128 k-points, further k-points of its own for the field's response): 19 s on 16 vCPUs (AMD EPYC).", "phono3py and FourPhonon, phonon Boltzmann transport with three-phonon scattering and randomly sampled four-phonon processes, after a fit of force constants to given forces (6 atoms, 2,090 three-phonon q-points): 6.7 min on 16 vCPUs (AMD EPYC).", "Together these used 8.9 vCPU-hours."]}}